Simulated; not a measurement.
{"material": "amorphous Ti₀.₆Zr₀.₄O₂ on 4H-SiC", "family": "amorphous insulators on GaN and silicon carbide", "design": {"channel": "4H-SiC", "host": "Ti", "guest": "Zr", "share": 0.4, "nitrogen": 0}, "what": "one cell of amorphous Ti₀.₆Zr₀.₄O₂", "formula": "Ti21Zr14O70", "method": "Quenched from the melt with the learned potential PET-MAD, which also gave the vibrations, and relaxed with its cell in r²SCAN (our DFT code). The gap with vibrations is from one snapshot, so its difference from the gap at rest is noisy. A gap is at Γ. It passes over one filled level for every 20 anions, and up to as many empty ones that are spread over fewer than ten atoms. The optical permittivity is from r²SCAN in VASP.", "check_against_measurements": {"summary": "Barriers for holes were compared with 18 photoemission values from three groups, mostly of simple oxides on GaN. A change of insulator within one group's values was 0.63 eV off, against 1.03 eV for predicting no change, but among the metal oxides alone it was hardly better than predicting no change. Barriers for electrons failed the same check (1.6 eV off, no better than no change), and oxynitrides, the interface's own dipole and the other properties are unchecked.", "properties": {"barrier for holes": {"bar": "missed, with an error in a change of 0.63 eV, where 0.5 was allowed and predicting no change gives 1.03", "least_change_taken_as_resolved": "0.65 eV"}}, "failed": {"barrier for electrons": "an error in a change of 1.63 eV, against a bar of 0.50 and 1.60 for predicting no change"}}, "known_limit": "Against 12 measured cases on GaN and SiC, ten of this method's conduction edges were within about 0.8 eV, as often high as low. MgO's was about 3 eV too low, and that of an oxide of Al and Ti 1.5 eV too high. So a change in the barrier for electrons between insulators was no better than predicting none.", "caveats": ["By our own rule, a cell is partly crystallised if its cations' strongest Bragg peak is over half a perfect crystal's. Glassy ones have 0.15 to 0.4 of it, and some lie between.", "The hybrid's gaps of these glasses can miss those of real films by about 2 eV either way. Silica's is 9.9 eV against a measured 8.9 (Afanas'ev and Stesmans, 2000), and MgO's barriers on GaN are 2.3 eV for holes and 0.1 for electrons, against a measured 1.2 and 2.8 (Supardan and colleagues, 2019)."], "quench_ps": 14.1, "partly_crystallised": false, "density_g_cm3": 4.092, "optical_permittivity_zz": 4.506, "gap_ev": {"r2scan": 3.479, "hse06": 4.666, "dielectric_dependent_pbe0": 5.163, "dielectric_dependent_pbe0_with_vibrations": 5.195}, "cations": {"Ti": {"anions_around": 5.19, "median_bond_angstrom": 1.901}, "Zr": {"anions_around": 6.786, "median_bond_angstrom": 2.151}}, "largest_force_left_ev_angstrom": 0.033, "structure_from_learned_potential": {"lattice_angstrom": [[11.144, 0.0, 0.0], [0.0, 11.144, 0.0], [0.0, 0.0, 11.144]], "sites_fractional": [["Ti", 0.0836, 0.6174, 0.5777], ["O", 0.7535, 0.423, 0.0959], ["Ti", 0.8148, 0.8196, 0.648], ["Zr", 0.3506, 0.9135, 0.9197], ["Ti", 0.2769, 0.7848, 0.3732], ["O", 0.8324, 0.1468, 0.1673], ["O", 0.342, 0.7467, 0.8724], ["Zr", 0.9143, 0.0845, 0.0056], ["Zr", 0.2233, 0.6128, 0.8687], ["O", 0.9314, 0.284, 0.3862], ["Zr", 0.6776, 0.3246, 0.7047], ["O", 0.5325, 0.5611, 0.9865], ["O", 0.9038, 0.7868, 0.2851], ["O", 0.4917, 0.5362, 0.4907], ["O", 0.7228, 0.1322, 0.3706], ["O", 0.826, 0.9068, 0.4653], ["O", 0.7991, 0.7146, 0.7706], ["Ti", 0.6069, 0.1391, 0.9294], ["O", 0.4751, 0.0446, 0.9284], ["O", 0.5106, 0.0809, 0.2477], ["O", 0.005, 0.0412, 0.375], ["Ti", 0.4911, 0.4223, 0.91], ["O", 0.3355, 0.6552, 0.2844], ["Ti", 0.9146, 0.6413, 0.8576], ["Ti", 0.6758, 0.0967, 0.213], ["O", 0.4262, 0.3247, 0.0162], ["Zr", 0.7193, 0.7829, 0.3431], ["O", 0.0656, 0.7315, 0.8449], ["O", 0.0375, 0.0409, 0.1465], ["O", 0.6659, 0.926, 0.6329], ["O", 0.1877, 0.9124, 0.9956], ["O", 0.967, 0.7638, 0.5755], ["O", 0.8072, 0.38, 0.5798], ["O", 0.7085, 0.7001, 0.508], ["Ti", 0.4312, 0.2172, 0.1571], ["O", 0.9798, 0.5756, 0.7024], ["O", 0.9341, 0.2678, 0.0021], ["Zr", 0.451, 0.6578, 0.1146], ["Ti", 0.6792, 0.4754, 0.2268], ["O", 0.0716, 0.7063, 0.1275], ["O", 0.8064, 0.136, 0.5786], ["O", 0.1977, 0.9341, 0.4644], ["Ti", 0.9365, 0.1221, 0.6913], ["Ti", 0.9596, 0.157, 0.274], ["O", 0.4746, 0.3316, 0.7412], ["Ti", 0.4995, 0.9096, 0.2278], ["O", 0.3086, 0.2107, 0.6612], ["O", 0.0508, 0.4638, 0.5213], ["Ti", 0.8163, 0.3597, 0.9579], ["O", 0.2412, 0.9637, 0.7722], ["O", 0.2051, 0.452, 0.2756], ["O", 0.4158, 0.3154, 0.2806], ["O", 0.9847, 0.5134, 0.2001], ["Zr", 0.2239, 0.0584, 0.5969], ["Zr", 0.2023, 0.0559, 0.2915], ["O", 0.3846, 0.7861, 0.491], ["O", 0.3546, 0.4918, 0.8334], ["O", 0.8646, 0.66, 0.0143], ["O", 0.1043, 0.2273, 0.2527], ["O", 0.2168, 0.1683, 0.4398], ["Zr", 0.0648, 0.9176, 0.8159], ["O", 0.6041, 0.1453, 0.7578], ["O", 0.1425, 0.3844, 0.7596], ["O", 0.8507, 0.2613, 0.7749], ["Zr", 0.9738, 0.3927, 0.6984], ["Ti", 0.7148, 0.0174, 0.5035], ["O", 0.6849, 0.9353, 0.207], ["O", 0.2168, 0.5969, 0.6701], ["O", 0.9571, 0.9014, 0.9835], ["O", 0.6362, 0.5007, 0.7066], ["O", 0.8756, 0.4732, 0.8572], ["Ti", 0.0734, 0.8762, 0.1024], ["O", 0.2892, 0.6036, 0.0594], ["Ti", 0.1395, 0.5471, 0.1304], ["Ti", 0.9094, 0.6489, 0.1703], ["O", 0.352, 0.9225, 0.2966], ["Ti", 0.7814, 0.2806, 0.4522], ["O", 0.0319, 0.228, 0.6187], ["Ti", 0.4788, 0.1752, 0.655], ["O", 0.0577, 0.0003, 0.6394], ["O", 0.6972, 0.3752, 0.3499], ["O", 0.1379, 0.8752, 0.2641], ["Zr", 0.1328, 0.3393, 0.4017], ["O", 0.5558, 0.7531, 0.2569], ["O", 0.6521, 0.3238, 0.8966], ["Zr", 0.3831, 0.4806, 0.353], ["O", 0.881, 0.9362, 0.734], ["O", 0.284, 0.4039, 0.4949], ["O", 0.7556, 0.6192, 0.255], ["O", 0.5873, 0.2418, 0.5536], ["O", 0.5235, 0.739, 0.6657], ["O", 0.0113, 0.0928, 0.8492], ["O", 0.4429, 0.846, 0.0805], ["Ti", 0.5027, 0.8698, 0.5677], ["O", 0.6016, 0.1965, 0.0929], ["O", 0.3009, 0.1219, 0.1539], ["Ti", 0.592, 0.6092, 0.5943], ["O", 0.135, 0.7072, 0.4358], ["O", 0.1029, 0.5169, 0.9784], ["O", 0.5203, 0.5172, 0.2221], ["Zr", 0.2977, 0.3985, 0.6814], ["O", 0.7424, 0.0603, 0.9536], ["O", 0.588, 0.9164, 0.4221], ["Zr", 0.0166, 0.8614, 0.4238], ["O", 0.4222, 0.0145, 0.6071]]}, "structure_after_r2scan": {"lattice_angstrom": [[11.267, 0.162, -0.214], [0.162, 11.146, 0.08], [-0.214, 0.08, 11.001]], "sites_fractional": [["Ti", 0.0775, 0.6147, 0.5765], ["O", 0.7546, 0.4249, 0.0922], ["Ti", 0.8149, 0.8142, 0.6497], ["Zr", 0.3503, 0.9186, 0.9194], ["Ti", 0.2743, 0.7868, 0.3755], ["O", 0.8304, 0.1227, 0.1672], ["O", 0.3467, 0.7503, 0.8732], ["Zr", 0.9086, 0.0758, 0.0005], ["Zr", 0.2287, 0.6198, 0.8678], ["O", 0.9283, 0.2871, 0.377], ["Zr", 0.6743, 0.3174, 0.6977], ["O", 0.5317, 0.5596, 0.9879], ["O", 0.9074, 0.7833, 0.2965], ["O", 0.4981, 0.54, 0.4922], ["O", 0.7128, 0.1366, 0.3694], ["O", 0.8231, 0.9127, 0.4661], ["O", 0.8118, 0.7104, 0.7752], ["Ti", 0.6027, 0.1387, 0.9287], ["O", 0.4706, 0.049, 0.9267], ["O", 0.5099, 0.0757, 0.242], ["O", 0.0045, 0.0495, 0.3703], ["Ti", 0.4938, 0.4223, 0.9075], ["O", 0.336, 0.6597, 0.2875], ["Ti", 0.9295, 0.6304, 0.8661], ["Ti", 0.6752, 0.0891, 0.2129], ["O", 0.4309, 0.3235, 0.0115], ["Zr", 0.7234, 0.7811, 0.3447], ["O", 0.0699, 0.7319, 0.8391], ["O", 0.0452, 0.0444, 0.1393], ["O", 0.6663, 0.9254, 0.635], ["O", 0.1915, 0.9048, 0.997], ["O", 0.9629, 0.7597, 0.5765], ["O", 0.8045, 0.3769, 0.5764], ["O", 0.7133, 0.7027, 0.5167], ["Ti", 0.4319, 0.2181, 0.1566], ["O", 0.9838, 0.5676, 0.704], ["O", 0.9263, 0.2579, 0.0135], ["Zr", 0.4496, 0.6616, 0.1121], ["Ti", 0.6794, 0.4813, 0.2202], ["O", 0.0759, 0.7067, 0.1363], ["O", 0.7967, 0.1407, 0.5781], ["O", 0.2009, 0.944, 0.467], ["Ti", 0.9297, 0.1159, 0.6907], ["Ti", 0.9602, 0.1643, 0.2637], ["O", 0.4731, 0.3346, 0.7371], ["Ti", 0.496, 0.908, 0.2375], ["O", 0.3048, 0.2133, 0.6621], ["O", 0.0496, 0.462, 0.5153], ["Ti", 0.8141, 0.3567, 0.9566], ["O", 0.2343, 0.9705, 0.7725], ["O", 0.2167, 0.453, 0.2645], ["O", 0.426, 0.3157, 0.2811], ["O", 0.9965, 0.5129, 0.2097], ["Zr", 0.2107, 0.0682, 0.5993], ["Zr", 0.2002, 0.0617, 0.2896], ["O", 0.3864, 0.7895, 0.494], ["O", 0.3517, 0.4903, 0.8347], ["O", 0.8741, 0.656, 0.0194], ["O", 0.1007, 0.2357, 0.2426], ["O", 0.2117, 0.1776, 0.4366], ["Zr", 0.0648, 0.9139, 0.8131], ["O", 0.6026, 0.1448, 0.7552], ["O", 0.141, 0.3757, 0.7573], ["O", 0.8492, 0.256, 0.7755], ["Zr", 0.9736, 0.3864, 0.6984], ["Ti", 0.7078, 0.018, 0.5042], ["O", 0.6845, 0.9263, 0.2146], ["O", 0.2135, 0.5931, 0.6705], ["O", 0.9603, 0.896, 0.9839], ["O", 0.641, 0.496, 0.7109], ["O", 0.883, 0.4661, 0.8593], ["Ti", 0.0799, 0.8768, 0.1045], ["O", 0.2882, 0.6039, 0.0591], ["Ti", 0.1421, 0.5502, 0.1268], ["Ti", 0.9158, 0.6497, 0.1805], ["O", 0.347, 0.9242, 0.2942], ["Ti", 0.785, 0.2805, 0.4456], ["O", 0.031, 0.2149, 0.6219], ["Ti", 0.4722, 0.1766, 0.6521], ["O", 0.0501, 0.9893, 0.6283], ["O", 0.6955, 0.3798, 0.3449], ["O", 0.1343, 0.8789, 0.2715], ["Zr", 0.1342, 0.3497, 0.388], ["O", 0.558, 0.7493, 0.2614], ["O", 0.653, 0.3194, 0.8943], ["Zr", 0.3901, 0.4811, 0.3537], ["O", 0.8811, 0.9366, 0.733], ["O", 0.2854, 0.4096, 0.4903], ["O", 0.7615, 0.6191, 0.2541], ["O", 0.5743, 0.2412, 0.549], ["O", 0.5305, 0.7394, 0.6715], ["O", 0.0094, 0.0876, 0.8485], ["O", 0.4411, 0.8489, 0.0834], ["Ti", 0.5019, 0.8731, 0.5722], ["O", 0.6031, 0.1942, 0.0938], ["O", 0.2991, 0.1324, 0.1569], ["Ti", 0.5979, 0.6107, 0.5993], ["O", 0.1375, 0.7157, 0.4462], ["O", 0.0973, 0.5311, 0.9692], ["O", 0.5204, 0.5209, 0.2223], ["Zr", 0.2929, 0.3994, 0.6808], ["O", 0.7367, 0.0542, 0.9513], ["O", 0.5815, 0.9182, 0.4241], ["Zr", 0.02, 0.872, 0.4357], ["O", 0.4183, 0.0159, 0.6111]]}, "run_times": ["r²SCAN and HSE06 on the channel's crystal in our DFT code (8 atoms): 8 s on 16 vCPUs (Intel Xeon).", "melt, quench and vibrations of the glass with PET-MAD, 6 runs (105 atoms): 2,243 to 2,755 s each on 4 vCPUs (AMD EPYC).", "r²SCAN relaxation of the glass in our DFT code, 6 runs (105 atoms): 144 to 437 s each on 16 vCPUs (AMD EPYC, Intel Xeon).", "levels of the glass in our DFT code, once with HSE06 and twice with dielectric-dependent PBE0, 6 runs (105 atoms): 324 to 544 s each on 16 vCPUs (AMD EPYC, Intel Xeon).", "melt and quench of the insulator on the channel with PET-MAD, 10 runs (276 atoms): 504 to 1,427 s each on 16 vCPUs (AMD EPYC, Intel Xeon).", "r²SCAN relaxation of the stack in our DFT code, 10 runs (372 atoms): 204 to 576 s each on 16 vCPUs (Intel Xeon)."]}